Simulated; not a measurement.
{"material": "Pca2₁ ZrO₂(100) on P4₂/mnm MoO₂(001)", "what": "A dielectric film's permittivity, and the inverse capacitance of its ideal interface, calculated in r²SCAN+rVV10", "check_against_measurements": "The interface capacitance from this method failed its check against measurements, so it is only an ideal, abrupt interface's and shouldn't be taken for a real device's. On six measured capacitors it did worse than guessing, being about 60 m²/F too low for two of amorphous Al₂O₃, for which sapphire stood in, and from 7 too low to 9 too high for the others. The permittivities were far better than guessing, but also missed the bars that were set beforehand: the static one through a few crystals with soft modes, and the electronic one narrowly.", "cell": {"method": "Both lattices are from r²SCAN+rVV10 in VASP, and the electrode is strained to fit the film. This is the pair's smallest fit, whose faces needn't be those that would grow. The learned potential PET-MAD, with D3's dispersion, relaxed 32 placings and chose the endings and how the two lie. r²SCAN+rVV10 in our DFT code then relaxed the stack to 0.01 eV/Å, within any symmetry that it nearly had, and with the electrode's last 3 Å held where that potential left it. The DFT runs have no spin. It wasn't searched for unstable modes, and nothing tests whether the two would react.", "film": {"bulk_lattice_lengths_A": [5.272, 5.064, 5.085], "atoms": 54, "thickness_between_outer_atoms_A": 23.1, "plane_at_the_interface_before_relaxing": "1 O"}, "electrode": {"bulk_lattice_lengths_A": [4.912, 4.912, 2.706], "atoms": 27, "thickness_between_outer_atoms_A": 10.8, "plane_at_the_interface_before_relaxing": "1 Mo and 2 O", "strain_in_the_plane": "+3.5% and +3.1%"}, "shortest_distance_across": "2.03 Å, from the electrode's Mo to the film's O"}, "definitions": "The permittivity is along the film's normal. For a film of thickness t, 1/C per area is t/(ε ε₀) plus this one interface's inverse capacitance, and a capacitor's other interface adds its own. t counts from where the film would begin if all its atoms had the density of its middle, and each Å by which that plane is moved into the film adds 11.29/ε m²/F. A negative value only means that the film acts thinner than t. The added oxide thickness is the same quantity in Å of SiO₂. The electrode's imperfect screening is included. A small part of that, the Fermi level's rise within its bands, was worked out from its levels outside the program. Here t counts from 0.63 Å above the electrode's highest atom. Our DFT code's own output counts t from the input's dielectric_boundary, midway between the two sides, and lacks that small part, so it prints another value.", "with_relaxed_ions": {"method": "r²SCAN+rVV10, on 5×5 k-points with 0.15 eV of Gaussian smearing. A charged sheet over the film draws in 3×10¹² electrons per cm², and the values come from a straight line through the potential's change in the film. The ions relax in its field, at 0 K, with the film free along its normal and in shear but clamped in its plane. Constant forces cancel those that the first relaxation left.", "program": "Our DFT code (PAW, 500 eV)", "known_error": "The permittivity was a median of 4% from measurements at room temperature, on 39 crystals, but four of the five measured above 30 came out 18 to 110% too high. The inverse capacitance failed its check, and in trials on about 40 stacks a thicker film, a tighter relaxation or an electrode's finer k-mesh moved it by up to 0.8 m²/F, but for one that then fell into another structure.", "warnings": ["Some of these results are doubtful; see the notes after them."], "errors_from_the_lines_bend_and_any_leak_alone": {"permittivity": 0.3, "inverse_capacitance_m2_per_F": 0.1}, "static_permittivity": 21.0, "inverse_interface_capacitance_m2_per_F": 2.1, "added_oxide_thickness_A": 0.7, "notes_on_the_results": {"warnings": ["The gate stack's results may be inaccurate because the permittivity varies by 1.6% near the middle of the film. Use a thicker film of one material."]}}, "with_frozen_ions": {"method": "r²SCAN+rVV10, on 5×5 k-points with 0.15 eV of Gaussian smearing. A charged sheet over the film draws in 3×10¹² electrons per cm², and the values come from a straight line through the potential's change in the film. The ions are frozen.", "program": "Our DFT code (PAW, 500 eV)", "known_error": "The permittivity was 5% too high on average, against 36 measured crystals. This inverse capacitance wasn't compared with measurements. A k-mesh twice as fine moved it by up to 0.3 m²/F on ten electrodes. VASP repeated it within 0.5 on five of the six stacks that had a value in both codes.", "errors_from_the_lines_bend_and_any_leak_alone": {"permittivity": 0.03, "inverse_capacitance_m2_per_F": 0.2}, "electronic_permittivity": 4.9, "inverse_interface_capacitance_m2_per_F": 3.9, "added_oxide_thickness_A": 1.4}, "bulk_crystal": {"method": "The dielectric response of the film's bulk crystal in r²SCAN+rVV10, along the film's normal, at 0 K and in a fixed cell", "program": "our DFT code", "known_error": "Against measurements, the electronic value was 5% too high on average (41 crystals). The static one was a median of 5% off (43), but up to 60% too high where a mode is soft, and over three times too high in rutile.", "pressure_at_this_lattice_GPa": -0.3, "static_permittivity": 21.5, "electronic_permittivity": 4.96}, "structure": {"about": "As relaxed above. The first 54 atoms are the film's.", "cell_in_the_plane_A": [[5.064, 0.0], [0.0, 5.085]], "symbols": "O O Zr Zr O O O O Zr Zr O O O O Zr Zr O O O O Zr Zr O O O O Zr Zr O O O O Zr Zr O O O O Zr Zr O O O O Zr Zr O O O O Zr Zr O O Mo O O Mo O O Mo O O Mo O O Mo O O Mo O O Mo O O Mo O O Mo O O", "positions_A": "0.05 3.88 40.90; 2.54 1.19 40.73; 1.25 2.60 39.96; 3.85 5.08 39.81; 2.75 3.55 39.09; 0.11 1.31 38.87; 0.12 3.84 38.30; 2.78 0.93 38.00; 3.87 2.58 37.35; 1.22 5.11 37.09; 2.25 3.40 36.45; 4.93 1.30 36.09; 4.92 3.84 35.72; 2.25 0.82 35.31; 1.20 2.58 34.72; 3.89 0.03 34.42; 2.87 3.34 33.83; 0.18 1.30 33.39; 0.19 3.84 33.11; 2.87 0.78 32.64; 3.89 2.58 32.08; 1.20 0.03 31.77; 2.21 3.31 31.20; 4.90 1.30 30.73; 4.89 3.84 30.49; 2.21 0.76 30.00; 1.20 2.58 29.44; 3.89 0.03 29.13; 2.89 3.30 28.57; 0.20 1.30 28.08; 0.20 3.84 27.85; 2.89 0.76 27.36; 3.89 2.58 26.80; 1.20 0.03 26.49; 2.21 3.31 25.93; 4.89 1.30 25.45; 4.90 3.84 25.20; 2.21 0.77 24.73; 1.19 2.57 24.16; 3.89 0.04 23.85; 2.86 3.33 23.27; 0.19 1.29 22.83; 0.17 3.84 22.53; 2.87 0.80 22.09; 3.87 2.58 21.50; 1.21 0.02 21.22; 2.24 3.37 20.61; 4.95 1.30 20.25; 4.93 3.88 19.80; 2.24 0.90 19.47; 1.21 2.51 18.82; 3.90 0.11 18.59; 2.49 3.82 17.97; 4.56 1.88 17.84; 3.42 2.93 6.24; 2.12 1.61 6.00; 4.73 4.24 6.00; 0.89 0.39 7.33; 4.55 1.81 7.34; 2.29 4.06 7.33; 3.42 2.93 8.66; 2.01 1.50 8.62; 4.83 4.36 8.62; 0.88 0.38 9.83; 4.54 1.83 9.96; 2.32 4.05 9.96; 3.35 2.85 11.28; 2.00 1.50 11.30; 4.94 4.46 11.32; 0.89 0.38 12.79; 4.51 1.86 12.66; 2.34 4.02 12.67; 3.45 2.96 14.03; 2.00 1.49 14.02; 4.83 4.36 14.03; 0.92 0.37 15.26; 4.57 1.80 15.27; 2.27 4.05 15.33; 3.43 2.86 16.45; 2.03 1.56 16.73; 4.74 4.40 16.77"}, "run_times": ["structure search with the learned potential PET-MAD and D3 (81 atoms): 229 s on 16 vCPUs (AMD EPYC).", "r²SCAN+rVV10 relaxation of the stack in our DFT code (81 atoms): 331 s on 16 vCPUs (AMD EPYC).", "r²SCAN+rVV10 gating of the stack with frozen ions in our DFT code (81 atoms): 332 s on 16 vCPUs (AMD EPYC).", "r²SCAN+rVV10 gating of the stack with relaxed ions in our DFT code (81 atoms): 799 s on 32 vCPUs (AMD EPYC).", "r²SCAN+rVV10 dielectric response of the bulk crystal in our DFT code (12 atoms): 41 s on 16 vCPUs (AMD EPYC)."]}